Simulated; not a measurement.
{"formula": "Ba4GaBi4", "space_group": "P4_2/nmc", "property": "Bader charges", "method": {"name": "r²SCAN+rVV10, with Bader's analysis of the density", "program": "our DFT code", "known_error": "In our tests on over 100 crystals, our DFT code's and VASP's mean charges of an element differed by 0.01 e in the median, and by about 0.3 e at most, in perchlorates, where our DFT code's match a calculation with all the electrons."}, "notes": ["A Bader charge is not an oxidation state: in a salt it's usually smaller, and in an alloy it also counts how the atoms share the space.", "Our own script averages the atoms' charges, and gives any maximum of the density on a bond between two like atoms of a non-metal or metalloid to those atoms.", "Electrons between the atoms, as in an electride, count as an atom's unless the density has a maximum there.", "The values leave out spin–orbit coupling."], "values": {"mean_charges_e": {"Ba": 1.28, "Ga": 0.02, "Bi": -1.28}, "mean_basin_volumes_Å3": {"Ba": 31.6, "Ga": 20.2, "Bi": 55.9}}, "structure": {"origin_choice": 2, "cell": {"a": 10.095, "c": 7.262}, "sites": [["Ba", "8g", 0.25, 0.0117, 0.5474], ["Ga", "2a", 0.75, 0.25, 0.75], ["Bi", "8g", 0.25, 0.5158, 0.0424]], "relaxed_in": "r²SCAN+rVV10", "starting_structure": "a calculated one from the Alexandria database"}, "ground_state": {"method": "r²SCAN+rVV10", "program": "our DFT code", "energy_above_hull_meV_per_atom": 39, "magnetic_order": "none"}, "notes_on_the_results": {"notes": ["The remaining notes are on the crystal's structure and ground state.", "Spin–orbit coupling takes the ground state's density of states at the Fermi level from 0.52 to 0.39 per eV per atom."]}, "run_times": {"this_property": ["Our DFT code, r²SCAN+rVV10 single point with Bader charges (18 atoms, 175 k-points): 40 s on 16 vCPUs (Intel Xeon)."]}}